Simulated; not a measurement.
{"formula": "C10H6N8", "space_group": "P2_1/c", "property": "Bader charges", "method": {"name": "r²SCAN+rVV10, with Bader's analysis of the density", "program": "our DFT code", "known_error": "In our tests on over 100 crystals, our DFT code's and VASP's mean charges of an element differed by 0.01 e in the median, and by about 0.3 e at most, in perchlorates, where our DFT code's match a calculation with all the electrons."}, "notes": ["Sites are numbered by element in the order of the structure's list, and are given only where an element's atoms differ by 0.05 e or more.", "A Bader charge is not an oxidation state: in a salt it's usually smaller, and in an alloy it also counts how the atoms share the space.", "Our own script averages the atoms' charges, and gives any maximum of the density on a bond between two like atoms of a non-metal or metalloid to those atoms."], "caution": "The crystal's structure or ground state is in some doubt; see the notes after the results.", "structure": {"cell": {"a": 12.845, "b": 5.433, "c": 6.732, "beta": 91.53}, "sites": [["C", "4e", 0.0938, 0.0049, 0.0665], ["C", "4e", 0.2025, 0.0063, 0.141], ["C", "4e", 0.2655, 0.7017, 0.6193], ["C", "4e", 0.3382, 0.2076, 0.2891], ["C", "4e", 0.4018, 0.0037, 0.2629], ["H", "4e", 0.2334, 0.6298, 0.057], ["H", "4e", 0.3685, 0.1256, 0.8578], ["H", "4e", 0.4833, 0.0088, 0.3105], ["N", "4e", 0.0295, 0.1812, 0.1292], ["N", "4e", 0.0665, 0.6755, 0.4396], ["N", "4e", 0.2389, 0.2107, 0.2282], ["N", "4e", 0.3652, 0.7023, 0.6785]], "relaxed_in": "r²SCAN+rVV10", "starting_structure": "a measured one from the Crystallography Open Database"}, "values": {"mean_charges_e": {"C": 0.68, "H": 0.1, "N": -0.92}, "charges_of_unlike_sites_e": {"C1": 1.1, "C2": 0.6, "C3": 0.58, "C4": 0.56, "C5": 0.54, "N1": -0.57, "N2": -0.59, "N3": -1.25, "N4": -1.28}, "mean_basin_volumes_Å3": {"C": 8.3, "H": 5.6, "N": 14.7}}, "ground_state": {"method": "r²SCAN+rVV10", "program": "our DFT code", "energy_above_hull_meV_per_atom": 371, "magnetic_order": "none"}, "notes_on_the_results": {"notes": ["The remaining notes are on the crystal's structure and ground state.", "In our tests on crystals of molecules, so narrow a gap in r²SCAN+rVV10 was typically 25 to 40% narrower than HSE06's, which may itself be too narrow."]}, "run_times": {"this_property": ["Our DFT code, r²SCAN+rVV10 single point with Bader charges (48 atoms, 80 k-points): 14 s on 16 vCPUs (AMD EPYC)."]}}